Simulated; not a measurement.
{"formula": "NiTa8C4S8", "space_group": "R-3m", "property": "electric field gradients and quadrupole couplings", "method": {"name": "r²SCAN", "program": "our DFT code", "known_error": "In our tests on 74 crystals, none a known magnet or with a U, 83 quadrupole couplings lay typically 10% from the measured ones, but small ones can be far off, and in four salts with nearly degenerate d orbitals Fe's Mössbauer splittings were mostly 1.6 to 3 times too large."}, "notes": ["The gradients are for atoms at rest. Vzz is the tensor's principal value of largest size. A coupling is the size of eQVzz/h, for the isotope's tabulated quadrupole moment Q (Stone, IAEA, INDC(NDS)-0833, 2021). A site's number counts its element's sites in the structure's order.", "Spin–orbit coupling is left out, which can move the gradients at and beside Ta. In our tests it moved some heavy elements' by next to nothing, and Bi's in Bi₂Se₃ by over half.", "The gradient at Ni is less sure than the known error says. In our repeats of gradients over 0.3 × 10²¹ V/m² that passed our other checks, our DFT code's and VASP's sizes differed by over a quarter at 17 of 48 sites of Ni and 12 of 44 of Ir, against 4% of all others.", "The gradients are those of the magnetic state, whose order, uneven filling of the orbitals or slight distortion can give a site a gradient or an asymmetry that the structure's symmetry forbids. Where it makes a site's atoms differ, the largest is given. An NQR line leaves out the hyperfine field of that order, which would split it.", "The remaining notes are on the crystal's structure and ground state.", "r²SCAN can give a metal moments that are too large, or that the real one lacks, and can choose the wrong order."], "caution": "Some of these results are doubtful; see the notes after them.", "structure": {"cell": {"a": 6.609, "c": 25.504}, "sites": [["Ni", "3a", 0, 0, 0], ["Ta", "6c", 0, 0, 0.1221], ["Ta", "18h", 0.1632, 0.8368, 0.2119], ["C", "3b", 0, 0, 0.5], ["C", "9d", 0.5, 0, 0.5], ["S", "6c", 0, 0, 0.2757], ["S", "18h", 0.1664, 0.8336, 0.6087]], "relaxed_in": "r²SCAN", "starting_structure": "a calculated one from the Materials Project"}, "values": {"sites": {"Ni": {"Vzz_1e21_V_per_m2": 0.51, "asymmetry": 0.0, "isotope": "61Ni", "quadrupole_coupling_size_MHz": 1.99, "highest_NQR_line_MHz": 0.997}, "Ta1": {"Vzz_1e21_V_per_m2": -4.03, "asymmetry": 0.0, "isotope": "181Ta", "quadrupole_coupling_size_MHz": 309, "highest_NQR_line_MHz": 66.1}, "Ta2": {"Vzz_1e21_V_per_m2": -5.79, "asymmetry": 0.28, "isotope": "181Ta", "quadrupole_coupling_size_MHz": 444, "highest_NQR_line_MHz": 94.3}, "C1": {"Vzz_1e21_V_per_m2": 0.46, "asymmetry": 0.0}, "C2": {"Vzz_1e21_V_per_m2": -0.1, "asymmetry": 0.94}, "S1": {"Vzz_1e21_V_per_m2": -1.5, "asymmetry": 0.0, "Vzz_axis": "along c", "isotope": "33S", "quadrupole_coupling_size_MHz": 2.52, "highest_NQR_line_MHz": 1.26}, "S2": {"Vzz_1e21_V_per_m2": 3.79, "asymmetry": 0.01, "Vzz_axis": "towards a neighbouring Ni", "isotope": "33S", "quadrupole_coupling_size_MHz": 6.37, "highest_NQR_line_MHz": 3.18}}}, "ground_state": {"method": "r²SCAN", "program": "our DFT code", "energy_above_hull_meV_per_atom": 18, "magnetic_order": "ferromagnetic"}, "notes_on_the_results": {"notes": ["By Löwdin's projections, S1's p orbital along the axis of Vzz holds 1.55 electrons, and the two across it 1.46 each on average; S2's p orbital along the axis of Vzz holds 1.50 electrons, and the two across it 1.54 each on average. These counts move charge from anions to cations, so they compare only between sites with like neighbours, and to about 0.03 electron. In our tests an imbalance of under 0.2 electron followed the gradient poorly.", "At Ni, Ta1, Ta2, C1 and C2, a coarser mesh of k-points may change the gradient by up to a quarter, or by 0.04 × 10²¹ V/m² where it is small.", "Where the asymmetry is near 1, Vzz's sign and axis say little."]}, "run_times": {"this_property": ["Our DFT code, r²SCAN single point with electric field gradients, 2 runs (21 atoms, spin-polarised): 32 s (320 k-points) and 72 s (675 k-points) on 16 vCPUs (AMD EPYC).", "Our DFT code, r²SCAN single point (21 atoms, 338 k-points, spin-polarised): 64 s on 16 vCPUs (AMD EPYC).", "Together these used 45 vCPU-minutes."]}}